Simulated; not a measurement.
{"formula": "Tl3BSe3", "space_group": "P2_1/m", "property": "point defect", "of": {"defect": "Pb on Tl's site", "site": ["Tl", "4f", 0.2679, 0.5571, 0.6672]}, "method": {"name": "HSE06 supercell at one k-point, with the atoms held where r²SCAN+rVV10 left them after a search in PBEsol, and corrected for its size", "program": "VASP 6.6.1, with our DFT code for the band gap and the permittivities, and pydefect 0.10.1 for the correction"}, "notes": ["Charges from +1 to −1 were calculated, in a supercell of 56 atoms whose images lie 12.2 Å apart. There, at one mean-value k-point, away from Γ, VASP relaxed eleven defect structures with PBEsol, and then, with r²SCAN+rVV10, the best at each charge that the defect held. A relaxation stops, often at its first step in the second functional, once it is predicted to gain under 4 meV more in the first or 8 meV in the second, and that gain is counted. One that runs out of steps may have up to 50 meV left. The size correction (after Kumagai and Oba) uses a static permittivity of 22 to 32 by axis. Of two sites it is on the one that is lowest at a charge of +1, by 0.10 eV in PBEsol. Its other charges were started only there, and on another site its levels may differ.", "Only the nearest neighbours are listed, so longer bonds may be left out.", "A shallow level's depth isn't the hybrid's own, since the model takes its mass and permittivity from the study in r²SCAN.", "The remaining notes are on the crystal's structure and ground state.", "Without spin–orbit coupling, a narrow gap in r²SCAN+rVV10 of a compound of Sb, Te, Hg or Tl can be too wide as well as too narrow.", "With spin–orbit coupling a gap in r²SCAN+rVV10 is usually too narrow, so it needn't be nearer the real one than the gap without."], "caution": "Some of these results are doubtful; see the notes after them.", "values": {"host_band_gap_eV": 1.23, "stable_charges": [1, 0], "transition_levels": [{"charges": "+1/0", "above_valence_band_eV": 1.23, "below_conduction_band_eV": 0.0, "kind": "shallow donor"}]}, "structure": {"cell": {"a": 5.546, "b": 10.098, "c": 6.832, "beta": 97.01}, "sites": [["Tl", "2e", 0.1921, 0.25, 0.0201], ["Tl", "4f", 0.2679, 0.5571, 0.6672], ["B", "2e", 0.6071, 0.25, 0.7389], ["Se", "2e", 0.3106, 0.25, 0.5519], ["Se", "4f", 0.2456, 0.5822, 0.1669]], "relaxed_in": "r²SCAN+rVV10", "starting_structure": "a measured one from the Crystallography Open Database"}, "ground_state": {"method": "r²SCAN+rVV10", "program": "our DFT code", "energy_above_hull_meV_per_atom": 0, "magnetic_order": "none"}, "notes_on_the_results": {"notes": ["VASP then ran HSE06 on two of the defect's structures and on the perfect cell, with the atoms held. Those are the states that were stable in r²SCAN or might become so, and the hybrid hasn't tested any other charge. The valence-band top is the perfect cell's highest level, moved by r²SCAN's step from its k-point to the true top, and the gap of 1.2 eV is HSE06's by our DFT code. These values leave out spin–orbit coupling, which narrows the ground state's gap by 0.14 eV.", "As the Fermi level rises through the gap, the defect's charge goes from +1 to 0. (+1/0) is shallow: no deeper state of its electron was found, and a hydrogen-like model with a calculated band mass of 0.28 free-electron masses binds it by under 0.01 eV. No negative state was found to be stable in the gap.", "Counting from the valence-band top, the study from r²SCAN+rVV10's energies, in the same gap, has (+1/0) shallow, under 0.01 eV from the conduction-band bottom by a hydrogen-like model.", "At a charge of +1, it has 6 Se at 2.90 to 3.56 Å, 2 B at 3.36 to 3.40 Å and 1 Tl at 3.79 Å, where Tl had 6 Se at 3.13 to 3.51 Å, 2 B at 3.53 to 3.63 Å and 1 Tl at 3.70 Å, and lies 0.3 Å off the site.", "In HSE06 some of the charge is in a band at a charge of 0, so that state is left out.", "Spin–orbit coupling is left out, and could move a level in the 6p shell of Pb by half an eV or more, though hardly one in its 6s shell. At a charge of −1 the extra electrons spread widely from each of the search's usual starting structures that settled in PBEsol, whose conduction band lies too low. So four distorted starting structures were relaxed again at a k-point where that band lies 0.43 eV higher. The lowest structure that kept those electrons localised gave no such state back at the usual k-point, with its atoms held. A DX centre isn't ruled out.", "These further numbers aren't settled. A state at a charge of 0 isn't counted, since some of the charge is in a band. If it is counted, then by HSE06's own states, at +1 and 0, (+1/0) lies 0.07 eV inside the conduction band. The energy of so spread an electron depends on the cell. At its one k-point, the perfect crystal's lowest empty level lies 0.29 eV above the conduction-band bottom, and the electron gains up to 0.09 eV by exchange with itself."], "on_the_method": {"known_error": "Twenty donors' levels were 0.13 eV from measured ones on average, but the eight deeper than 0.1 eV were 0.3 off and the worst 1.2."}}, "run_times": {"this_property": ["Our DFT code, r²SCAN single point (14 atoms, 24 k-points): 13 s on 4 vCPUs (AMD EPYC).", "Our DFT code, r²SCAN single point (14 atoms, 108 k-points): 11 s on 16 vCPUs (AMD EPYC).", "Our DFT code, r²SCAN single point with band energies, 3 runs (14 atoms, 24 k-points): from 10 s (bands at 57 k-points) to 13 s (bands at 78 k-points) on 16 vCPUs (AMD EPYC), summing to 33 s.", "Our DFT code, HSE06 single point with band energies (14 atoms, 40 k-points, bands at 5 k-points): 4.2 min on 16 vCPUs (AMD EPYC).", "Our DFT code, r²SCAN single point with band energies (14 atoms, 72 k-points, bands at 4 k-points): 17 s on 4 vCPUs (AMD EPYC).", "Our DFT code, r²SCAN DFPT Γ-point phonons, permittivity and Born charges with their ground state (14 atoms, 60 k-points, further k-points of its own for the field's response): 2.7 min on 16 vCPUs (AMD EPYC).", "pydefect, finite-size charge corrections, 12 runs: 2 to 4 s each on 4 vCPUs, summing to 34 s.", "Its runs, timed or not, include those on the perfect crystal, and the semilocal search for the defect's structures."]}}